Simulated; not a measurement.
{"formula": "ZnS", "space_group": "F-43m", "property": "relaxed structure and ground state", "method": {"name": "r²SCAN", "program": "dft", "in_general": "The crystal is relaxed with density functional theory in a plane-wave PAW code, using r²SCAN, a meta-GGA functional, with spin. DFT starts from a learned potential's guess (PET-MAD or PET-OMat) where that lies near the starting structure, and from the starting structure too where the guess goes far. A few collinear magnetic orders are tried wherever a moment survives, and the relaxation keeps the starting symmetry unless such an order lowers it. All this is at 0 K, for perfectly ordered crystals, without zero-point energy, spin–orbit coupling, a Hubbard U or long-range dispersion forces."}, "values": {"volume_Å3_per_atom": 19.57, "density_g_per_cm3": 4.13, "formation_energy_eV_per_atom": -0.982, "cohesive_energy_eV_per_atom": 3.19, "band_gap_eV": 2.7, "least_direct_gap_eV": 2.7, "magnetic_order": "none"}, "structure": {"cell": {"a": 5.39}, "sites": [["Zn", "4a", 0, 0, 0], ["S", "4c", 0.25, 0.25, 0.25]], "relaxed_in": "r²SCAN", "starting_structure": "a measured one from the Crystallography Open Database", "before_relaxation": {"space_group": "F-43m", "cell": {"a": 5.409}, "sites": [["Zn", "4a", 0, 0, 0], ["S", "4c", 0.25, 0.25, 0.25]]}}, "measured": ["Measured at an unlisted temperature: a = 5.409 Å (Skinner, American Mineralogist 46, 1399, 1961; COD 9000107). The relaxed volume is 1.1% smaller."], "notes_on_the_results": {"notes": ["Relaxed ZnS: space group F-43m, 2 atoms in the primitive cell, 19.57 Å³ per atom, 4.13 g/cm³", "Neighbours: Zn has 4 S at 2.33 Å [ZnS₄ tetrahedron]. S has 4 Zn at 2.33 Å. The shortest Zn–Zn distance is 3.81 Å.", "Formation energy: −0.982 eV per atom, from hcp Zn (space group P6_3/mmc) and orthorhombic S₈ (space group Fddd).", "Cohesive energy: 3.19 eV per atom, from free atoms. The elements' own are Zn 1.47, S 2.95. The calculated values leave out spin–orbit coupling, which lowers the cohesive energy of this crystal by 0.01 eV per atom, to 3.18. That estimate has only the changes in the elements' own cohesive energies.", "Magnetism: no moments survive from a start with parallel spins.", "Band gap (r²SCAN): 2.70 eV, direct, at Γ."]}, "run_times": {"this_calculation": ["r²SCAN single point, 2 runs (2 atoms): 2 s (6×6×6 k-mesh, spin-polarised) and 2 s (1,024 k-points) on 4 vCPUs (Intel Xeon).", "r²SCAN relaxation (2 atoms, 6×6×6 k-mesh, 4 steps): 3 s on 4 vCPUs (Intel Xeon).", "r²SCAN single point with band energies, 2 runs (2 atoms, 6×6×6 k-mesh): 1 s (bands at 2 k-points) and 2 s (bands at 68 k-points) on 4 vCPUs (Intel Xeon).", "Together these used 40 vCPU-seconds."]}}